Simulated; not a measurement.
{"formula": "CsMnBr2Cl", "space_group": "P4/mmm", "property": "refractive index and optical absorption", "method": {"name": "r²SCAN+U+rVV10 by independent particles, moved to HSE06's gap, without excitons, local fields, phonons or spin–orbit coupling", "program": "dft", "known_error": "We have no test on magnets, and in our tests on 54 other crystals with direct gaps over 1.2 eV, it missed the refractive index measured below the gap by 3% on average."}, "notes": ["In a magnet one shift for all transitions is crude, and those within an ion's own shell, which colour many such crystals, are missing.", "The onsets share the error of HSE06's gap. We have no test on such salts of divalent manganese, and in our tests on ten ionic halides without moments, to which it gave 4 to 6 eV, HSE06 was 1.1 to 2.6 eV narrower than the measured band gap.", "The remaining notes are on the crystal's structure and ground state.", "In our tests on five chlorides and bromides, the gap in r²SCAN with a U was up to 1.5 eV too narrow.", "r²SCAN+U+rVV10 can choose the wrong magnetic order, or give one to a crystal that really has none."], "values": {"refractive_index_at_long_wavelengths": 1.86, "electronic_permittivity": 3.46, "refractive_index_at_589_nm": 1.9, "refractive_index_at_589_nm_by_polarisation": {"across c": 1.92, "along c": 1.87}, "birefringence_at_long_wavelengths": 0.035, "birefringence_at_589_nm": 0.042, "abbe_number": 30, "onset_of_direct_absorption_at_1_per_μm_eV": 4.84, "onset_above_band_gap_eV": 0.42, "onset_of_direct_absorption_at_10_per_μm_eV": 5.15, "direct_absorption_at_589_nm_per_μm": 0, "efficiency_of_an_ideal_solar_cell_0.5_μm_thick_by_direct_absorption_percent": 0.0}, "structure": {"cell": {"a": 5.397, "c": 5.072}, "sites": [["Cs", "1a", 0, 0, 0], ["Mn", "1d", 0.5, 0.5, 0.5], ["Br", "2e", 0, 0.5, 0.5], ["Cl", "1c", 0.5, 0.5, 0]], "relaxed_in": "r²SCAN+U+rVV10 (U = 1.7 eV on Mn)", "starting_structure": "a calculated one from the Alexandria database"}, "ground_state": {"method": "r²SCAN+U+rVV10", "program": "dft", "energy_above_hull_meV_per_atom": 23, "magnetic_order": "antiferromagnetic"}, "notes_on_the_results": {"notes": ["Every transition is moved up by 0.63 eV, which makes the least direct gap 4.50 eV, as in HSE06. The band gap in HSE06 is 4.42 eV, and without phonons nothing is absorbed between the two.", "The transition across r²SCAN+U+rVV10's least direct gap is forbidden or nearly so: its Kane energy 2|p|²/m is under 0.01 eV. The first transition at that point whose mean Kane energy is 1 eV or more lies 0.36 eV higher.", "Direct absorption that is under 1 per μm, but can still matter in a thick piece, begins at the least direct gap of 4.50 eV.", "Some polarisation reaches 1 per μm at 4.82 eV, and at 4.93 eV all of them do, a spread of 0.11 eV. By axis, it is first reached at 4.82 eV across c and 4.93 eV along c.", "Up to 11 eV, the mean ε₂, smoothed by 0.1 eV, has peaks of 3.6 at 5.9 eV, 4.5 at 8.7 eV and 4.5 at 9.6 eV."]}, "run_times": {"this_property": ["HSE06 single point with band energies (10 atoms, 16 k-points, bands at 2 k-points, spin-polarised): 17 s on 16 vCPUs (Intel Xeon).", "r²SCAN+U+rVV10 single point with independent-particle optics (10 atoms, 5×5×5 k-mesh, 108 bands, k·p interpolation between the k-points, spin-polarised): 4.0 min on 4 vCPUs (Intel Xeon).", "r²SCAN+U+rVV10 single point with independent-particle optics (10 atoms, 5×5×5 k-mesh, 1 k-point for the optics, 36 empty bands, spin-polarised): 57 s on 4 vCPUs (Intel Xeon).", "Together these used 25 vCPU-minutes."]}}